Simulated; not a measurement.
{"formula": "CuAg4", "space_group": "C2/m", "property": "optical response and colour of a metal", "method": {"name": "r²SCAN", "program": "dft", "known_error": "In our tests on 21 metals, its reflectance near 633 nm missed the measured one by 4 percentage points in the median, but by 19 to 28 in copper, TiN and AuAl₂, and in an earlier test by 38 in VN."}, "notes": ["The spectrum is that of independent particles, without local fields or spin–orbit coupling. The free electrons' damping isn't calculated, but taken as 0.1 eV. The transitions between bands are smeared by 0.1 eV, and their lifetimes, which would smooth peaks and dips, are left out.", "A reflectance is a flat surface's at normal incidence, and the colour is that of its mirror reflection in daylight. They and ε are means over polarisations. The film is free-standing and has that mean ε, and the sunlight is AM1.5G. The sphere is far smaller than the wavelength, and a value for a range is a mean over photon energy.", "r²SCAN puts the filled d bands of Cu and Ag too high, so any transitions from them begin too low, in a true metal by some tenths of an eV.", "The lowest plasmon is taken as the first energy at which ε₁ rises through zero with an ε₂ under 2, or under 5 if that zero is sharp."], "caution": "The crystal's structure or ground state is in some doubt; see the notes after the results.", "structure": {"cell": {"a": 9.584, "b": 2.898, "c": 11.763, "beta": 99.1}, "sites": [["Cu", "4i", 0.1719, 0, 0.0467], ["Ag", "4i", 0.0589, 0, 0.3392], ["Ag", "4i", 0.2345, 0, 0.7659], ["Ag", "4i", 0.3534, 0, 0.4471], ["Ag", "4i", 0.4692, 0, 0.1243]], "relaxed_in": "r²SCAN", "starting_structure": "a calculated one from the Open Quantum Materials Database"}, "values": {"unscreened_plasma_energy_of_free_electrons_eV": 8.56, "least_unscreened_plasma_energy_over_polarisations_eV": 8.37, "polarisation_of_plasmon_and_onset": "none, as they are those of the mean ε", "lowest_plasmon_eV": null, "interband_onset_eV": null, "reflectance_percent": {"450 nm": 69, "550 nm": 87, "633 nm": 94, "650 nm": 95}, "permittivity_at_633_nm": {"ε1": -16, "ε2": 2.0}, "interband_ε2": {"0.5 eV": 21, "0.75 eV": 7.4, "1 eV": 2.9, "1.25 eV": 1.4, "1.5 eV": 0.8, "2 eV": 1.2, "3 eV": 2.7, "5 eV": 4.0}, "plasmonic_quality_−ε1/ε2_at_633_nm": 7.7, "colour_CIELAB": {"L*": 95, "a*": 0, "b*": 13, "C*": 13}, "sunlight_absorbed_by_an_opaque_piece_percent": 12, "daylight_through_a_10_nm_film_percent": 57, "width_of_hyperbolic_range_eV": 0.0, "absorption_of_a_small_sphere_in_water_um2_per_um3": {"400 to 700 nm": 42, "700 to 1350 nm": 0.49}, "mean_interband_ε2_from_800_to_2500_nm": 5.1}, "ground_state": {"method": "r²SCAN", "program": "dft", "energy_above_hull_meV_per_atom": 45, "magnetic_order": "none"}, "notes_on_the_results": {"notes": ["The free electrons' plasma energy is 8.56 eV (8.7 along b, 8.6 nearly perpendicular to the bc plane and 8.4 at 4° from c). The mean ε₁ first rises through zero at 3.68 eV, but with an ε₂ of 4.1 that is too damped to count as a plasmon. With such a loss a zero counts only if its width is under a fifth of its energy, and this one's width is 2.16 eV. The mean ε has no plasmon up to 23 eV.", "Up to 8 eV, the mean ε₂ of the transitions between bands has a local peak of 5.7 at 4.1 eV. It is already over 1 at 0.3 eV, the lowest energy that is looked at, so no onset is given. But it falls under 1 higher up. Counting only energies below 5 eV, it stays there longest from 1.39 eV, and that stretch ends at 1.93 eV.", "Between 0.5 and 5 eV, a small sphere of it in water absorbs with its most prominent peak at 3.03 eV, where its cross-section for each volume is 108 μm² per μm³ and ε is −3.4 + 2.7i for the polarisation that absorbs most. The sphere's plasmon needs ε₁ near −3.5 and a small ε₂.", "The remaining notes are on the crystal's structure and ground state.", "Another structure of this formula, one from OQMD in space group P4/nmm, lies 12 meV per atom below the crystal."]}, "run_times": {"this_property": ["r²SCAN single point with independent-particle optics (10 atoms, 432 k-points, 148 bands, k·p interpolation between the k-points): 1.7 min on 16 vCPUs (AMD EPYC)."]}}